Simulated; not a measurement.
{"formula": "Ag3Zn2Ga", "space_group": "Cmcm", "property": "Bader charges", "method": {"name": "r²SCAN, with Bader's analysis of the density", "program": "our DFT code", "known_error": "In our tests on over 100 crystals, our DFT code's and VASP's mean charges of an element differed by 0.01 e in the median, and by about 0.3 e at most, in perchlorates, where our DFT code's match a calculation with all the electrons."}, "notes": ["Sites are numbered by element in the order of the structure's list, and are given only where an element's atoms differ by 0.05 e or more.", "A Bader charge is not an oxidation state: in a salt it's usually smaller, and in an alloy it also counts how the atoms share the space.", "Our own script averages the atoms' charges, and gives any maximum of the density on a bond between two like atoms of a non-metal or metalloid to those atoms.", "Electrons between the atoms, as in an electride, count as an atom's unless the density has a maximum there."], "structure": {"cell": {"a": 5.66, "b": 13.851, "c": 5.027}, "sites": [["Ag", "4c", 0, 0.1369, 0.25], ["Ag", "8g", 0.2496, 0.3187, 0.25], ["Zn", "8e", 0.2591, 0, 0], ["Ga", "4c", 0, 0.6471, 0.25]], "relaxed_in": "r²SCAN", "starting_structure": "a calculated one from the Alexandria database"}, "values": {"mean_charges_e": {"Ag": -0.12, "Zn": 0.12, "Ga": 0.13}, "charges_of_unlike_sites_e": {"Ag1": -0.16, "Ag2": -0.1}, "mean_basin_volumes_Å3": {"Ag": 18.0, "Zn": 14.5, "Ga": 15.7}}, "ground_state": {"method": "r²SCAN", "program": "our DFT code", "energy_above_hull_meV_per_atom": 94, "magnetic_order": "none"}, "run_times": {"this_property": ["Our DFT code, r²SCAN single point with Bader charges (12 atoms, 448 k-points): 45 s on 4 vCPUs (Intel Xeon)."]}}